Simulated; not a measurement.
{"formula": "LaAgInGa2", "space_group": "I-4m2", "property": "orbital make-up of the electronic states", "method": {"name": "r²SCAN, with Löwdin's projections of the states", "program": "our DFT code", "known_error": "In our tests on 61 crystals, our DFT code and VASP agreed within 0.05 eV on a centre and 1 point on a share nine times in ten, but another choice of orbitals often changes a share by 10 to 60% of itself, and typically moves a centre by 0.1 eV, or by 0.3 for an early metal's d and 0.7 for a metal's p."}, "notes": ["Our DFT code projects the states on free atoms' orbitals, made orthogonal by Löwdin's method, and our own script averages over energy, so counts and shares are approximate.", "A shell's centre is the mean energy of the middle 80% of its filled states, over all its element's atoms, and its marks are the means around their 10% and 90% points. Its count includes its share of the bonds, so a formally empty shell has one too.", "Energies are from the Fermi level, and states are counted down to −12 eV, or −17 for La 5d, In 5s, In 5p, Ga 4s and Ga 4p. A shell may have gaps between its marks, so its centre is a mean and needn't be a level. Weight in a distant band can pull a mark far out, and the centre too.", "Densities of states are of both spins, and are converged to about 5%, except beside narrow peaks and in dips. Those at the Fermi level are averaged over about 0.1 eV, so beside a steep edge they take in its tail.", "The rest of the states lies in shells that aren't named, such as most elements' outer s, or in no orbital, as between the atoms. Most metals' empty p shells aren't projected on, so their neighbours' counts and shares take in part of that weight.", "The d shell of La is wide enough to take in part of the neighbours' states, so its weight in the filled states and at the Fermi level can be too high.", "The f shell of La is empty in the free atom, so its count is mixed in from other states, and its weight in the filled states and at the Fermi level depends much on the projection.", "These states are calculated without spin–orbit coupling, which would split In 5p."], "structure": {"cell": {"a": 4.402, "c": 11.296}, "sites": [["La", "2a", 0, 0, 0], ["Ag", "2c", 0, 0.5, 0.25], ["In", "2d", 0, 0.5, 0.75], ["Ga", "4e", 0, 0, 0.3915]], "relaxed_in": "r²SCAN", "starting_structure": "a calculated one from the Alexandria database"}, "values": {"filled_shells": {"La 5d": {"electrons_per_atom": 2.1, "centre_eV": -2.18, "lower_mark_eV": -6.9, "upper_mark_eV": -0.4}, "La 4f": {"electrons_per_atom": 0.1, "centre_eV": -1.56, "lower_mark_eV": -4.9, "upper_mark_eV": -0.2}, "Ag 4d": {"electrons_per_atom": 9.7, "centre_eV": -5.19, "lower_mark_eV": -5.9, "upper_mark_eV": -4.2}, "In 5s": {"electrons_per_atom": 1.0, "centre_eV": -6.4, "lower_mark_eV": -9.1, "upper_mark_eV": -2.6}, "In 5p": {"electrons_per_atom": 2.1, "centre_eV": -3.5, "lower_mark_eV": -7.8, "upper_mark_eV": -0.9}, "Ga 4s": {"electrons_per_atom": 1.1, "centre_eV": -6.93, "lower_mark_eV": -9.0, "upper_mark_eV": -2.6}, "Ga 4p": {"electrons_per_atom": 2.3, "centre_eV": -2.83, "lower_mark_eV": -6.9, "upper_mark_eV": -0.7}}, "states_at_the_fermi_level_per_eV_per_atom": 0.25, "mean_states_per_eV_per_atom_in_ranges_from_the_fermi_level": {"−1.5 to 0 eV": 0.48, "−0.3 to 0 eV": 0.3, "0 to 0.3 eV": 0.21, "0 to 1.5 eV": 0.41}, "shares_at_the_fermi_level_percent": {"La 5d": 39, "Ga 4p": 32, "In 5p": 11, "La 4f": 5, "Ag 4d": 4, "Ga 4s": 3, "In 5s": 1, "the rest": 6}, "states_at_the_fermi_level_per_eV_per_atom_of_its_element": {"La 5d": 0.48, "La 4f": 0.065, "Ag 4d": 0.045, "In 5s": 0.012, "In 5p": 0.14, "Ga 4s": 0.017, "Ga 4p": 0.2}}, "ground_state": {"method": "r²SCAN", "program": "our DFT code", "energy_above_hull_meV_per_atom": 0, "magnetic_order": "none"}, "notes_on_the_results": {"notes": ["Within 1.5 eV of the Fermi level the density of states, per eV and atom and averaged over about 0.1 eV, is highest (0.81) at −1.30 eV. It stays above half of that from −1.83 to −0.73 eV, which reaches beyond those 1.5 eV. Within 1.5 eV of the Fermi level it is lowest (0.20) at +0.25 eV."]}, "run_times": {"this_property": ["Our DFT code, r²SCAN single point with density of states (5 atoms, 9×9×9 k-mesh, 16×16×16 k-mesh for the density of states): 62 s on 4 vCPUs (AMD EPYC)."]}}